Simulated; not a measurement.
{"formula": "AgCuAl2Se4", "space_group": "I-42m", "property": "point defect", "of": {"defect": "Se vacancy"}, "method": {"name": "r²SCAN supercell at one k-point, searched from several starting structures in PBEsol, corrected for its size, and set against HSE06's band edges", "program": "VASP 6.6.1, with our DFT code for the band edges and the permittivity, and pydefect 0.10.1 for the correction", "known_error": "Seven anion vacancies' levels were 0.6 eV from measured ones on average; formation energies were 0.5 eV off for Schottky and Frenkel pairs, nearly all in halides, and a like calculation of neutral oxygen vacancies was 0.8 eV off."}, "notes": ["Charges from +2 to −2 were calculated, in a supercell of 48 atoms whose images lie 10.6 Å apart. There, at one mean-value k-point, away from Γ, VASP relaxed 13 defect structures with PBEsol, and then, with r²SCAN, the best at each charge that the defect held. A relaxation stops, often at its first step in the second functional, once it is predicted to gain under 4 meV more in the first or 8 meV in the second, and that gain is counted. One that runs out of steps may have up to 50 meV left. The size correction (after Kumagai and Oba) uses a static permittivity of 8.3 to 8.9 by axis.", "The remaining notes are on the crystal's structure and ground state.", "r²SCAN puts Cu's and Ag's filled d levels too high, so such a compound's gap is typically 0.6 to 1.1 eV too narrow, and can close."], "caution": "Some of these results are doubtful; see the notes after them.", "values": {"host_band_gap_eV": 1.75, "stable_charges": [2, 0, -1], "transition_levels": [{"charges": "+2/0", "above_valence_band_eV": 0.24, "below_conduction_band_eV": 1.51}, {"charges": "0/-1", "above_valence_band_eV": 1.06, "below_conduction_band_eV": 0.68}], "formation_energy_with_fermi_level_at_valence_band_top_eV": {"+2": 1.6, "+1": 2.6, "0": 2.08, "-1": 3.14, "-2": 5.01}, "formation_energy_with_fermi_level_in_mid_gap_eV": 2.08, "growth_for_these_energies": {"favours_the_defect": "most", "chemical_potentials_from_elements_at_0_K_eV": {"Se": -0.89}, "in_equilibrium_with": ["the phases into which the crystal would decompose, in its place", "elemental Ag", "solid AgAlSe₂ from the Materials Project", "solid CuAlSe₂ from the Materials Project", "solid CuAl₅Se₈ (structure by analogy)"]}, "opposite_growth": {"chemical_potentials_from_elements_at_0_K_eV": {"Se": 0.0}, "in_equilibrium_with": ["the phases into which the crystal would decompose, in its place", "elemental Se"], "adds_to_formation_energy_eV": 0.89}, "unpaired_electrons": {"+2": 0, "0": 0, "-1": 1}, "capture_of_a_carrier": {"charge_before": -1, "captures": "hole", "zero_phonon_line_eV": 1.06, "relaxation_energy_eV": 0.06, "mean_phonon_energy_meV": null, "huang_rhys_factor": null, "classical_barrier_to_nonradiative_capture_eV": null, "emission_peak_if_radiative_eV": 1.0, "emission_width_at_300_K_eV": 0.13}}, "structure": {"cell": {"a": 5.595, "c": 11.775}, "sites": [["Ag", "2a", 0, 0, 0], ["Cu", "2b", 0, 0, 0.5], ["Al", "4d", 0, 0.5, 0.25], ["Se", "8i", 0.2346, 0.2346, 0.368]], "relaxed_in": "r²SCAN", "starting_structure": "a calculated one from the Alexandria database"}, "ground_state": {"method": "r²SCAN", "program": "our DFT code", "energy_above_hull_meV_per_atom": 34, "magnetic_order": "none"}, "notes_on_the_results": {"notes": ["Aligned by the mean electrostatic potential, HSE06's valence-band top lies 0.59 eV below r²SCAN's, and its conduction-band bottom 0.07 eV above r²SCAN's, whose gap is 1.09 eV with the supercell's settings. Unless it is said below, a deep level stays put while those edges move, so its depth changes by that edge's shift.", "The level (+2/0) takes more than one electron at once (negative U), and there the charge +1 lies 0.76 eV higher.", "At a charge of +2, one Al atom nearby moves 1.0 Å away from the site, and then has 3 Se at 2.36 Å, while one other Al atom moves 1.0 Å away from the site. At a charge of 0, one Ag atom nearby moves 1.6 Å towards the site, and then has 2 Al at 2.63 Å and 1 Se at 2.92 Å. At a charge of −1, with one unpaired electron and 54% of the atoms' spin on one Cu, two Al and one Ag, one Cu atom nearby moves 1.8 Å towards the site, and then has 1 Se at 2.39 Å, 1 Ag at 2.46 Å and 2 Al at 2.53 Å.", "These energies put the crystal 34 meV per atom above its competing phases of other formulas, so it is taken as level with them, which narrows the chemical potentials' range or fixes them.", "At a charge of −1 the defect can capture a hole from the valence-band top, which frees 1.06 eV. The atoms then rearrange, by 18.8 amu^½ Å in mass-weighted distance, and give 0.06 eV to phonons, so the emission peaks at 1.00 eV. Of that relaxation, 0.05 eV is the correction for the cell's size, mostly for the ions' polarisation beyond it. The motion and its forces are only those within the cell. An atom moves by 1.5 Å or more, so that distance is too long if a like site lies nearer. They relax too little within the cell for the phonons' energy to be told from noise, but by a classical estimate the band is 0.13 eV wide at half its height at 300 K. The two states' parabolas cross 4.0 eV up, which is the classical barrier to capture without light. Any error in HSE06's gap passes into these energies. One pair of parabolas doesn't describe so long a move, so the phonons' energy, the Huang–Rhys factor and the barrier can't be trusted. With so little relaxation the barrier can't be told from noise either. In our tests in GaN, this method's emission peaks were 0.15 to 0.9 eV too low.", "That near the valence-band top, and at so high a charge, (+2/0) may not lie in the gap at all, given the error of the correction for the cell's size.", "The level (+2/0) lies inside r²SCAN's own valence band, and would leave the gap if it moved with that edge to HSE06's. Only the nearest neighbours are listed, so longer bonds may be left out."]}, "run_times": {"this_property": ["Our DFT code, r²SCAN single point (8 atoms, 75 k-points): 11 s on 4 vCPUs (Intel Xeon Platinum 8488C).", "Our DFT code, HSE06 single point (8 atoms, 75 k-points): 35 s on 16 vCPUs (Intel Xeon).", "Our DFT code, r²SCAN single point with band energies (8 atoms, 147 k-points, bands at 4 k-points): 12 s on 4 vCPUs (Intel Xeon).", "Our DFT code, r²SCAN DFPT Γ-point phonons, permittivity and Born charges with their ground state (8 atoms, 147 k-points, 8×8×8 k-mesh for the density and further k-points of its own for the field's response): 3.2 min on 4 vCPUs (Intel Xeon 6975P-C).", "pydefect, finite-size charge corrections, 15 runs: 2 to 3 s each on 4 vCPUs, summing to 32 s.", "Its runs, timed or not, include those on the perfect crystal, and any on an element, but not those behind its hull of competing phases."]}}